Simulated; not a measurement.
{"series": "Defects on Al's site in Al2O3, at a charge of 0, as scatterers of heat", "what_changes": "the guest", "about": "These values are gathered from the members' own records, and the series may have further members that aren't given here. A pair of members is compared in the methods that have both. The methods disagree on it if two put it in opposite orders, each by more than any stated margin, and it's otherwise too close to tell if one is within that margin. Signs are counted likewise. A percentage is null where the mean size is within the margin. Agreement between methods doesn't show that they're right.", "quantities": [{"quantity": "the thermal resistivity that 1e20 defects per cm³ add at 300 K, in m K/kW", "methods_and_checks": ["Each value is from VASP's force constants in that method, our T-matrix for one defect, and phono3py's Boltzmann equation, with our own sum over the three lowest branches. HSE06 and PBEsol take part of their force constants from r²SCAN, so the three aren't independent. Scattering by free carriers is left out, and for dopants that give them the measured added resistivity is typically four times r²SCAN's. For other impurities r²SCAN's is typically off by a factor of 1.6, either way. Both missed our pass mark of 1.5. Defects nearly always lower the conductivity, so the tally of signs says little here."], "members": [{"member": "C", "note": "In r²SCAN the guest has moved 0.7 Å off the site of the Al that it replaces, so it isn't a plain substitution.", "r²SCAN": 4.84, "HSE06": 5.21, "PBEsol": 5.2}, {"member": "P", "r²SCAN": 6.31, "HSE06": 6.31, "PBEsol": 7.2}, {"member": "Sc", "r²SCAN": 3.64, "HSE06": 3.4, "PBEsol": 3.72}, {"member": "V", "r²SCAN": 2.46, "HSE06": 2.14, "PBEsol": 2.85}, {"member": "Cr", "r²SCAN": 1.56, "HSE06": 1.43, "PBEsol": 1.65}, {"member": "Fe", "r²SCAN": 3.61, "HSE06": 3.32, "PBEsol": 4.17}, {"member": "Co", "r²SCAN": 1.9, "HSE06": 1.73, "PBEsol": 2.05}, {"member": "Cu", "r²SCAN": 3.57, "HSE06": 3.24, "PBEsol": 3.94}, {"member": "Ga", "r²SCAN": 4.29, "HSE06": 4.34, "PBEsol": 4.57}, {"member": "As", "r²SCAN": 8.64, "HSE06": 8.97, "PBEsol": 8.42}, {"member": "Y", "r²SCAN": 10.1, "HSE06": 10.2, "PBEsol": 10.5}, {"member": "Zr", "r²SCAN": 11.4, "HSE06": 11.2, "PBEsol": 11.9}, {"member": "Mo", "r²SCAN": 7.48, "HSE06": 7.24, "PBEsol": 7.79}, {"member": "Rh", "r²SCAN": 6.51, "HSE06": 6.13, "PBEsol": 6.65}, {"member": "In", "r²SCAN": 9.02, "HSE06": 9.05, "PBEsol": 9.35}, {"member": "Sb", "r²SCAN": 11.9, "HSE06": 12.2, "PBEsol": 12.4}, {"member": "La", "note": "In r²SCAN the guest has moved 0.6 Å off the site of the Al that it replaces, so it isn't a plain substitution.", "r²SCAN": 12.7, "HSE06": 13.0, "PBEsol": 13.1}, {"member": "Gd", "r²SCAN": 13.5, "HSE06": 13.6, "PBEsol": 14.0}, {"member": "Er", "r²SCAN": 12.6, "HSE06": 12.8, "PBEsol": 13.1}, {"member": "Hf", "note": "It's rough in PBEsol, for a reason that its own record gives.", "r²SCAN": 11.7, "PBEsol": 12.2}, {"member": "Ta", "note": "It's rough in HSE06, for a reason that its own record gives.", "r²SCAN": 15.8, "HSE06": 14.8, "PBEsol": 15.8}, {"member": "W", "r²SCAN": 13.3, "HSE06": 13.4, "PBEsol": 14.0}, {"member": "Ir", "r²SCAN": 13.5, "HSE06": 13.4, "PBEsol": 14.0}, {"member": "Bi", "r²SCAN": 14.8, "HSE06": 15.1, "PBEsol": 15.2}], "agreement": {"all methods": {"on_each_member's_sign": {"agree": 24, "disagree": 0}, "on_each_pair's_order": {"agree": 268, "disagree": 4, "too_close_to_tell": 4}}, "PBEsol against r²SCAN": {"on_each_member's_sign": {"agree": 24, "disagree": 0}, "on_each_pair's_order": {"agree": 269, "disagree": 3, "too_close_to_tell": 4}, "mean_difference": 0.36, "mean_absolute_difference_as_percent_of_the_mean_size": 4.4, "mean_absolute_difference_in_changes_between_members_as_percent_of_their_mean_size": 4.9}, "HSE06 against r²SCAN": {"on_each_member's_sign": {"agree": 23, "disagree": 0}, "on_each_pair's_order": {"agree": 249, "disagree": 2, "too_close_to_tell": 2}, "mean_difference": -0.053, "mean_absolute_difference_as_percent_of_the_mean_size": 2.9, "mean_absolute_difference_in_changes_between_members_as_percent_of_their_mean_size": 6.4}}}, {"quantity": "the fall in the conductivity, as a mean over directions, at 300 K with 1e20 defects per cm³, in per cent", "methods_and_checks": ["Each value is from VASP's force constants in that method, our T-matrix for one defect, and phono3py's Boltzmann equation, with our own sum over the three lowest branches. HSE06 and PBEsol take part of their force constants from r²SCAN, so the three aren't independent. Scattering by free carriers is left out, and for dopants that give them the measured added resistivity is typically four times r²SCAN's. For other impurities r²SCAN's is typically off by a factor of 1.6, either way. Both missed our pass mark of 1.5. Defects nearly always lower the conductivity, so the tally of signs says little here."], "members": [{"member": "C", "note": "In r²SCAN the guest has moved 0.7 Å off the site of the Al that it replaces, so it isn't a plain substitution.", "r²SCAN": 15.8, "HSE06": 16.0, "PBEsol": 15.7}, {"member": "P", "r²SCAN": 19.7, "HSE06": 18.8, "PBEsol": 20.5}, {"member": "Sc", "r²SCAN": 12.4, "HSE06": 11.1, "PBEsol": 11.8}, {"member": "V", "r²SCAN": 8.7, "HSE06": 7.3, "PBEsol": 9.3}, {"member": "Cr", "r²SCAN": 5.7, "HSE06": 5.0, "PBEsol": 5.6}, {"member": "Fe", "r²SCAN": 12.3, "HSE06": 10.9, "PBEsol": 13.0}, {"member": "Co", "r²SCAN": 6.9, "HSE06": 6.0, "PBEsol": 6.9}, {"member": "Cu", "r²SCAN": 12.2, "HSE06": 10.6, "PBEsol": 12.4}, {"member": "Ga", "r²SCAN": 14.3, "HSE06": 13.7, "PBEsol": 14.1}, {"member": "As", "r²SCAN": 25.1, "HSE06": 24.8, "PBEsol": 23.2}, {"member": "Y", "r²SCAN": 28.2, "HSE06": 27.2, "PBEsol": 27.3}, {"member": "Zr", "r²SCAN": 30.7, "HSE06": 29.2, "PBEsol": 30.0}, {"member": "Mo", "r²SCAN": 22.5, "HSE06": 21.0, "PBEsol": 21.9}, {"member": "Rh", "r²SCAN": 20.2, "HSE06": 18.4, "PBEsol": 19.3}, {"member": "In", "r²SCAN": 25.9, "HSE06": 24.9, "PBEsol": 25.1}, {"member": "Sb", "r²SCAN": 31.6, "HSE06": 31.0, "PBEsol": 30.8}, {"member": "La", "note": "In r²SCAN the guest has moved 0.6 Å off the site of the Al that it replaces, so it isn't a plain substitution.", "r²SCAN": 33.1, "HSE06": 32.3, "PBEsol": 32.1}, {"member": "Gd", "r²SCAN": 34.4, "HSE06": 33.3, "PBEsol": 33.4}, {"member": "Er", "r²SCAN": 32.9, "HSE06": 32.0, "PBEsol": 32.0}, {"member": "Hf", "note": "It's rough in PBEsol, for a reason that its own record gives.", "r²SCAN": 31.2, "PBEsol": 30.5}, {"member": "Ta", "note": "It's rough in HSE06, for a reason that its own record gives.", "r²SCAN": 38.1, "HSE06": 35.2, "PBEsol": 36.3}, {"member": "W", "r²SCAN": 34.1, "HSE06": 32.9, "PBEsol": 33.4}, {"member": "Ir", "r²SCAN": 34.3, "HSE06": 33.0, "PBEsol": 33.5}, {"member": "Bi", "r²SCAN": 36.5, "HSE06": 35.7, "PBEsol": 35.4}], "agreement": {"margin": 1.0, "all methods": {"on_each_member's_sign": {"agree": 24, "disagree": 0}, "on_each_pair's_order": {"agree": 256, "disagree": 0, "too_close_to_tell": 20}}, "PBEsol against r²SCAN": {"on_each_member's_sign": {"agree": 24, "disagree": 0}, "on_each_pair's_order": {"agree": 262, "disagree": 0, "too_close_to_tell": 14}, "mean_difference": -0.554, "mean_absolute_difference_as_percent_of_the_mean_size": 3.2, "mean_absolute_difference_in_changes_between_members_as_percent_of_their_mean_size": 6.3}, "HSE06 against r²SCAN": {"on_each_member's_sign": {"agree": 23, "disagree": 0}, "on_each_pair's_order": {"agree": 235, "disagree": 0, "too_close_to_tell": 18}, "mean_difference": -1.1, "mean_absolute_difference_as_percent_of_the_mean_size": 4.8, "mean_absolute_difference_in_changes_between_members_as_percent_of_their_mean_size": 5.2}}}, {"quantity": "the guest's mean stiffness against being moved alone, as a change in per cent from that of the atom that it replaces", "methods_and_checks": ["Each value is from VASP's force constants in that method, our T-matrix for one defect, and phono3py's Boltzmann equation, with our own sum over the three lowest branches. HSE06 and PBEsol take part of their force constants from r²SCAN, so the three aren't independent. Scattering by free carriers is left out, and for dopants that give them the measured added resistivity is typically four times r²SCAN's. For other impurities r²SCAN's is typically off by a factor of 1.6, either way. Both missed our pass mark of 1.5."], "members": [{"member": "C", "note": "In r²SCAN the guest has moved 0.7 Å off the site of the Al that it replaces, so it isn't a plain substitution.", "r²SCAN": 40.0, "HSE06": 56.0, "PBEsol": 45.0}, {"member": "P", "r²SCAN": 9.0, "HSE06": 23.0, "PBEsol": -8.0}, {"member": "Sc", "r²SCAN": 13.0, "HSE06": 15.0, "PBEsol": 12.0}, {"member": "V", "r²SCAN": 20.0, "HSE06": 24.0, "PBEsol": 17.0}, {"member": "Cr", "r²SCAN": 34.0, "HSE06": 37.0, "PBEsol": 33.0}, {"member": "Fe", "r²SCAN": -4.0, "HSE06": 0.0, "PBEsol": -10.0}, {"member": "Co", "r²SCAN": 47.0, "HSE06": 54.0, "PBEsol": 51.0}, {"member": "Cu", "r²SCAN": 1.0, "HSE06": 8.0, "PBEsol": -3.0}, {"member": "Ga", "r²SCAN": 1.0, "HSE06": 0.0, "PBEsol": -2.0}, {"member": "As", "r²SCAN": -19.0, "HSE06": -17.0, "PBEsol": -13.0}, {"member": "Y", "r²SCAN": 25.0, "HSE06": 26.0, "PBEsol": 25.0}, {"member": "Zr", "r²SCAN": 33.0, "HSE06": 36.0, "PBEsol": 34.0}, {"member": "Mo", "r²SCAN": 55.0, "HSE06": 60.0, "PBEsol": 57.0}, {"member": "Rh", "r²SCAN": 88.0, "HSE06": 99.0, "PBEsol": 97.0}, {"member": "In", "r²SCAN": 25.0, "HSE06": 27.0, "PBEsol": 24.0}, {"member": "Sb", "r²SCAN": 0.0, "HSE06": -1.0, "PBEsol": 1.0}, {"member": "La", "note": "In r²SCAN the guest has moved 0.6 Å off the site of the Al that it replaces, so it isn't a plain substitution.", "r²SCAN": 32.0, "HSE06": 34.0, "PBEsol": 32.0}, {"member": "Gd", "r²SCAN": 30.0, "HSE06": 31.0, "PBEsol": 31.0}, {"member": "Er", "r²SCAN": 28.0, "HSE06": 31.0, "PBEsol": 30.0}, {"member": "Hf", "note": "It's rough in PBEsol, for a reason that its own record gives.", "r²SCAN": 27.0, "PBEsol": 27.0}, {"member": "Ta", "note": "It's rough in HSE06, for a reason that its own record gives.", "r²SCAN": 36.0, "HSE06": 49.0, "PBEsol": 49.0}, {"member": "W", "r²SCAN": 67.0, "HSE06": 74.0, "PBEsol": 71.0}, {"member": "Ir", "r²SCAN": 108.0, "HSE06": 120.0, "PBEsol": 118.0}, {"member": "Bi", "r²SCAN": 24.0, "HSE06": 24.0, "PBEsol": 24.0}], "agreement": {"margin": 2.0, "all methods": {"on_each_member's_sign": {"agree": 19, "disagree": 2, "too_close_to_tell": 3}, "on_each_pair's_order": {"agree": 245, "disagree": 6, "too_close_to_tell": 25}}, "PBEsol against r²SCAN": {"on_each_member's_sign": {"agree": 20, "disagree": 1, "too_close_to_tell": 3}, "on_each_pair's_order": {"agree": 253, "disagree": 4, "too_close_to_tell": 19}, "mean_difference": 0.917, "mean_absolute_difference_as_percent_of_the_mean_size": 12.3, "mean_absolute_difference_in_changes_between_members_as_percent_of_their_mean_size": 19.9}, "HSE06 against r²SCAN": {"on_each_member's_sign": {"agree": 19, "disagree": 0, "too_close_to_tell": 4}, "on_each_pair's_order": {"agree": 233, "disagree": 1, "too_close_to_tell": 19}, "mean_difference": 5.09, "mean_absolute_difference_as_percent_of_the_mean_size": 16.4, "mean_absolute_difference_in_changes_between_members_as_percent_of_their_mean_size": 17.1}}}]}